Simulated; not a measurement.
{"material": "amorphous Ge₃₀S₄₉Te₂₁", "nominal_atomic_percent": {"Ge": 30.0, "S": 49.0, "Te": 21.0}, "how_its_cells_were_made": "A learned potential (a NEP) cooled 6 melts of about 100 atoms (starting temperature 1200 K) at 0.7 K/ps, under 0.3 GPa, and another, PET-MAD, annealed them. VASP, in r²SCAN+rVV10 without spin, then relaxed each glass's atoms and volume at 0 K. The melts were cooled under a load, which was chosen to bring six trial glasses near their measured densities. So fast a quench leaves more disorder than a real glass has, and the composition may really crystallise or unmix.", "cell": "Number 2 of 6. One cell's values scatter about the glass's.", "atoms_in_the_cell": {"Ge": 30, "S": 49, "Te": 21}, "structure": {"method": "A learned potential's quench, last relaxed in r²SCAN+rVV10 by our DFT code.", "cubic_cell_side_angstrom": 14.678, "positions_angstrom": {"Ge": [[11.97, 2.36, 8.41], [3.7, 6.18, 8.57], [12.99, 12.73, 5.03], [0.44, 5.32, 9.33], [13.4, 7.79, 7.75], [8.23, 5.28, 11.7], [1.11, 6.53, 1.85], [11.17, 0.24, 5.65], [12.56, 3.12, 0.23], [1.32, 11.53, 3.73], [0.13, 1.93, 8.77], [4.54, 4.11, 6.13], [6.92, 7.4, 9.18], [4.31, 7.05, 1.36], [2.45, 14.32, 9.88], [12.58, 6.64, 0.88], [11.56, 5.68, 9.89], [10.09, 8.5, 0.83], [10.51, 1.77, 2.57], [7.06, 9.78, 1.38], [4.07, 13.59, 4.48], [3.22, 3.93, 2.37], [14.62, 10.15, 6.55], [3.96, 11.67, 1.71], [0.06, 12.96, 12.23], [4.33, 0.66, 1.48], [6.7, 3.99, 8.86], [9.29, 4.09, 0.27], [4.53, 1.04, 7.35], [13.5, 0.14, 1.5]], "S": [[10.67, 4.16, 8.5], [4.78, 11.58, 3.78], [11.49, 7.69, 8.89], [4.82, 4.29, 3.83], [0.2, 9.26, 8.57], [4.22, 4.93, 0.62], [4.67, 4.43, 9.62], [10.76, 12.75, 5.25], [1.85, 10.14, 5.4], [2.52, 1.9, 1.73], [11.94, 8.36, 14.27], [1.06, 4.48, 2.69], [13.02, 8.78, 5.79], [2.04, 6.7, 10.02], [4.59, 13.55, 6.65], [6.72, 6.86, 11.36], [3.11, 2.21, 6.18], [7.88, 3.34, 10.69], [10.69, 2.97, 13.69], [8.57, 2.76, 1.91], [11.08, 14.57, 1.63], [5.44, 10.82, 0.23], [5.36, 0.4, 3.45], [13.52, 5.39, 10.9], [13.94, 12.21, 6.94], [13.76, 11.49, 3.37], [13.74, 1.46, 14.2], [4.87, 8.1, 8.66], [4.27, 0.88, 9.58], [7.66, 5.76, 7.88], [13.66, 2.65, 7.0], [1.59, 3.43, 9.44], [7.62, 5.02, 13.88], [13.5, 5.07, 14.3], [14.22, 5.78, 7.34], [3.34, 13.5, 0.66], [1.98, 10.62, 1.79], [9.86, 1.74, 4.7], [10.31, 6.1, 11.71], [13.1, 1.79, 10.23], [13.27, 0.26, 4.89], [1.85, 13.69, 4.09], [10.75, 0.57, 7.83], [1.02, 0.01, 8.2], [2.79, 7.45, 2.95], [13.82, 7.36, 2.57], [2.96, 5.81, 6.55], [12.24, 3.2, 2.45], [8.33, 9.03, 14.3]], "Te": [[9.14, 13.92, 10.74], [12.88, 12.89, 10.43], [5.74, 1.71, 14.3], [7.88, 0.05, 14.6], [8.52, 9.36, 8.84], [7.32, 13.39, 8.69], [7.0, 1.95, 7.26], [8.44, 11.62, 2.54], [1.34, 6.73, 13.91], [6.37, 11.01, 9.55], [1.48, 0.46, 12.11], [10.24, 6.03, 1.92], [11.02, 12.11, 13.78], [7.61, 12.76, 12.7], [10.26, 9.68, 3.14], [13.7, 12.4, 14.63], [11.8, 10.69, 11.59], [1.83, 11.04, 12.11], [3.52, 8.41, 13.97], [2.73, 11.73, 9.62], [6.4, 7.71, 2.79]]}}, "density": {"method": "The volume that VASP's r²SCAN+rVV10 gave after the learned potential's quench.", "known_error": "It was about 4% under the measured density in 32 chalcogenide glasses and films.", "g_per_cm3": 3.38}, "thermal_conductivity": {"method": "Calculated by the harmonic theory of Allen and Feldman, in r²SCAN+rVV10 without spin, by our plane-wave PAW DFT code. That relaxed the cell's atoms again at its volume, to 0.003 eV/Å, and found its force constants by perturbation theory, at 300 eV and Γ. They were interpolated to 4×4×4 wavevectors, with the long-ranged forces of the Born charges. A mode's diffusivity sums its couplings to the others by the heat flux, and we gave that sum's delta function a Gaussian's standard deviation of 0.53 meV, which is four spacings of the lower half of the modes. The modes have Bose–Einstein statistics, and the structure is frozen at every temperature. Anharmonicity, the long free paths of sound waves, any electrons' heat and a film's interfaces are left out.", "known_error": "It usually reads low, and it failed its check on changes. For about 35 chalcogenide glasses and films at room temperature, it gave a median of about 0.75 of the measured value, and 0.6 to 1.15 for eight in ten. Most bulk selenides read about 0.7, as did Ge₂Sb₂Te₅, the best-measured film, while one laboratory's films and two Te-rich glasses mostly read high. It followed the changes among bulk Ge–Ga–Se glasses, but among like tellurides it did worse than assuming none. Other temperatures are unchecked, and many such glasses soften or crystallise below 600 K.", "at_300_k_w_per_m_k": 0.158, "along_x_y_and_z_at_300_k_w_per_m_k": [0.177, 0.185, 0.111], "by_temperature_w_per_m_k": {"100 K": 0.128, "150 K": 0.142, "200 K": 0.15, "250 K": 0.155, "300 K": 0.158, "400 K": 0.161, "500 K": 0.162, "600 K": 0.163}}, "dielectric_response": {"method": "Perturbation theory in r²SCAN+rVV10 by our DFT code, on one shifted k-point, with the ions' part from the harmonic modes at Γ. One soft mode can dominate that part in a cell.", "known_error": "These weren't checked against measurements, and defect levels in a quenched cell's gap can inflate them. In 99 chalcogenide cells the electronic constant was a median 6% above that of a method in VASP, and the static one 9%. In this cell, the program warned that the k-points may be too few for this response.", "electronic_dielectric_constant": 5.51, "static_dielectric_constant": 7.88, "mean_born_charges_e": {"Ge": 2.48, "S": -1.44, "Te": -0.19}}, "run_times": ["r²SCAN+rVV10 relaxation, perturbation theory with a field and Allen–Feldman sums in our DFT code (100 atoms): 880 s on 16 vCPUs (AMD EPYC)."]}